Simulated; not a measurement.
{"formula": "RhPt3Sn", "space_group": "Cmcm", "property": "magnetic ground state among collinear orders", "method": {"name": "r²SCAN", "program": "dft", "known_error": "On metals with no moment on V to Ni or in an f shell in our tests, it told rightly whether a magnet has a net moment or is an antiferromagnet in 4 of 7, gave moments to 7 of 18 that have no magnetic order, and made weak magnets' moments several times too large. Its competing phases and elements may have used any of our builds. Put on one zero, their energies agreed within 0.13 meV per atom in nine of ten, but about one magnetic run in fifty ended in another state."}, "notes": ["The moments are spins alone, and a site's is that within a sphere whose radius is about 0.4 of its atom's shortest bond.", "A label such as Pt1 counts that element's sites, in the structure's order.", "The values with spin–orbit coupling rest on a further run, with no atom moved and the spins started along c. All the others leave it out.", "The magnetic orders were compared without spin–orbit coupling, which is strong on Rh, and can change which is lowest."], "caution": "Some of these results are doubtful; see the notes after them.", "structure": {"cell": {"a": 3.993, "b": 19.868, "c": 3.98}, "sites": [["Rh", "4c", 0, 0.1506, 0.25], ["Pt", "4c", 0, 0.5518, 0.25], ["Pt", "4c", 0, 0.7494, 0.25], ["Pt", "4c", 0, 0.9507, 0.25], ["Sn", "4c", 0, 0.3517, 0.25]], "relaxed_in": "r²SCAN", "starting_structure": "a calculated one from the Alexandria database"}, "values": {"magnetic_order": "ferromagnetic", "kind_of_order_is_decided_in_this_method": true, "net_moment_μB_per_formula_unit": 0.71, "magnetisation_T": 0.1, "site_moments_μB": {"Rh": 0.38, "Pt1": 0.12, "Pt2": 0.14, "Pt3": 0.1}, "spin_polarisation_at_fermi_level_percent": -8, "with_spin_orbit": {"sizes_of_spin_moments_μB": {"Rh": 0.23}, "net_spin_moment_μB_per_formula_unit": 0.41}, "without_it_on_the_same_k_points": {"sizes_of_spin_moments_μB": {"Rh": 0.36}, "net_spin_moment_μB_per_formula_unit": 0.62}, "list_of_orders": [{"order": "parallel spins", "energy_meV_per_magnetic_atom": 0}, {"order": "spins opposed in none of the Rh–Rh pairs at 3.98 Å, none at 4.85 Å, all at 6.30 Å and half at 7.45 Å", "energy_meV_per_magnetic_atom": 5.9}, {"order": "spins opposed in all of the Rh–Rh pairs at 3.98 Å, half at 4.85 Å, half at 6.30 Å and half at 7.45 Å (0.2 μB on Rh)", "energy_meV_per_magnetic_atom": 8.5}, {"order": "spins opposed in none of the Rh–Rh pairs at 3.98 Å, all at 4.85 Å, none at 6.30 Å and half at 7.45 Å (0.2 μB on Rh)", "energy_meV_per_magnetic_atom": 11.6}]}, "ground_state": {"method": "r²SCAN", "program": "dft", "energy_above_hull_meV_per_atom": 70}, "notes_on_the_results": {"notes": ["By their coarse meshes of k-points, the list's energies can be several meV off.", "The polarisation is averaged over about 0.1 eV, and is negative since it favours the minority spin.", "DFT often gives a metal weak moments that the real one lacks, so this one's may not be real.", "This is the lowest state found from ten collinear starts. The list's distances and energies, per Rh, are from rougher runs with fewer k-points, on the structure relaxed from parallel spins. With the full k-points, and relaxed only where that promised a gain, the best other state lies 4.7 meV per Rh higher. The list leaves out further states, from +13.2 up."]}}